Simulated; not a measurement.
{"formula": "Nd2CuO4", "space_group": "I4/mmm", "property": "an insulator's onset of absorption, refractive index and limiting solar efficiency", "method": {"name": "an absorption spectrum, starting from the crystal as relaxed in r²SCAN", "program": "dft", "settings": {"gap": "own", "wavelength": 589, "thickness": 500}, "run_in": "r²SCAN", "by_quantity": ["optical gap: r²SCAN with independent particles and r²SCAN's gap, where absorption reaches 1 per μm; by direct transitions alone, 0.91 eV above the indirect gap", "birefringence: r²SCAN with independent particles and r²SCAN's gap, at long wavelengths; in size", "electronic permittivity: r²SCAN with independent particles and r²SCAN's gap; a mean over directions", "refractive index: r²SCAN with independent particles and r²SCAN's gap, at long wavelengths; a mean over directions"], "in_general": "Direct transitions are summed as independent particles, usually on r²SCAN's bands, and all are moved by one shift to the chosen gap. Excitons, local fields, phonons and spin–orbit coupling are left out. Abbe numbers are typically a quarter too high, and absorption near the edge is often only half the measured. The DFT code gives the shifted dielectric function and the gap's transitions, from few k-points, since it interpolates by k·p theory. Our own scripts work out the absorption, indices, Kane energy and a film's limiting efficiency under NREL's ASTM G173 spectrum.", "caveats": ["Our PAW files hold the 4f electrons of Nd in the core, as those of a trivalent ion, so its 4f moments and levels are left out unless a method treats that shell by name."]}, "values": {"photon_energy_at_which_absorption_reaches_1_per_μm_in_eV": "1.17 (by direct transitions alone, 0.91 eV above the indirect gap)", "height_of_the_onset_of_absorption_above_the_band_gap_in_eV": 0.91, "Kane_energy_of_the_transition_across_the_least_direct_gap_in_eV": 0.0, "spread_of_the_onset_of_absorption_between_polarisations_in_eV": 3.03, "absorption_coefficient_at_589_nm_in_per_μm": 8.64, "limiting_solar_efficiency_of_a_film_500_nm_thick_in_%": 1.7, "refractive_index_at_589_nm": 1.79, "refractive_index_at_589_nm_if_that_lies_below_the_direct_gap": null, "long-wave_refractive_index_by_independent_particles": 2.7, "electronic_permittivity_by_independent_particles": 7.3, "birefringence_at_589_nm": 0.509, "birefringence_at_589_nm_if_that_lies_below_the_direct_gap": null, "long-wave_birefringence_by_independent_particles": 0.847, "Abbe_number": null}, "structure": {"cell": {"a": 3.947, "c": 12.282}, "sites": [["Nd", "4e", 0, 0, 0.3509], ["Cu", "2a", 0, 0, 0], ["O", "4c", 0, 0.5, 0], ["O", "4d", 0, 0.5, 0.25]], "relaxed_in": "r²SCAN", "starting_structure": "a measured one from the Crystallography Open Database"}, "notes_on_the_results": {"notes": ["Optical spectrum by independent particles, in the DFT code with r²SCAN, without excitons, local fields, phonons or spin–orbit coupling. The least direct gap is the same as in r²SCAN, 0.83 eV. The band gap in r²SCAN is 0.26 eV, and without phonons nothing is absorbed between the two.", "The transition across r²SCAN's least direct gap is forbidden or nearly so: its Kane energy 2|p|²/m is under 0.01 eV. The first one at that point whose mean Kane energy is 1 eV or more lies 2.97 eV higher.", "Averaged over polarisations, absorption reaches 1 per μm (10⁴ cm⁻¹) at 1.17 eV, which is 0.91 eV above the band gap of 0.26 eV, and 10 per μm at 1.20 eV. At 589 nm (2.10 eV) it is 8.6 per μm. Direct absorption that is under 1 per μm, but can still matter in a thick piece, begins at the least direct gap of 0.83 eV.", "Some polarisation reaches 1 per μm at 1.17 eV, and at 4.20 eV all of them do, a spread of 3.03 eV. By axis, it is first reached at 1.17 eV across c and 4.20 eV along c.", "Up to 8 eV, the mean ε₂ has peaks of 12 at 1.3 eV and 5.2 at 6.5 eV.", "With the ions held, the mean permittivity is 7.30 in the static limit, for a long-wave index of 2.70 and a birefringence of 0.847. At 589 nm the mean refractive index is 1.79 (1.64 across c and 2.15 along c), with a birefringence of 0.509. That photon's energy lies above the direct gap, so the index there is the real part of a complex one, and can change fast with the wavelength. The mean index rises by 0.2918 from 656 to 486 nm, for an Abbe number of 2.7, which doesn't count, since the crystal absorbs at or near those wavelengths.", "Sunlight (AM1.5G) offers 69.0 mA/cm² above the band gap of 0.26 eV, of which a film 500 nm thick on a mirror, with no reflection at its front, absorbs 41.8. With only the radiative loss of a perfect absorber with that gap, the film's efficiency would be 1.7%.", "In a magnet one shift for all transitions is crude, and those within an ion's own shell, which colour many such crystals, are missing. The 4f electrons of Nd are held in the core, so every transition from or to them is missing."]}, "run_times": {"this_calculation": ["r²SCAN single point with independent-particle optics, 2 runs (14 atoms, 200 k-points, spin-polarised): 94 s (1 k-point for the optics, 39 empty bands) and 13 min (62 empty bands) on 16 vCPUs (Intel Xeon)."]}}